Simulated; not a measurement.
{"formula": "ZnGaAsS", "space_group": "R3m", "property": "refractive index and optical absorption", "method": {"name": "r²SCAN by independent particles, moved to HSE06's gap, without excitons, local fields, phonons or spin–orbit coupling", "program": "dft", "known_error": "In our tests on 54 crystals with direct gaps over 1.2 eV, it missed the refractive index measured below the gap by 3% on average, while Abbe numbers were about a quarter too high, and absorption near the edge was often only half the measured."}, "notes": ["The onsets share the error of HSE06's gap. In our tests on 150 semiconductors to which it gave 1 to 4 eV, HSE06 missed the measured gap by 0.3 eV on average, and was up to about 1 eV too narrow in ionic ones.", "The remaining notes are on the crystal's structure and ground state.", "The gap in r²SCAN is typically 20 to 30% too narrow, by our tests."], "caution": "Some of these results are doubtful; see the notes after them.", "values": {"refractive_index_at_long_wavelengths": 2.74, "electronic_permittivity": 7.53, "refractive_index_at_589_nm": 3.03, "refractive_index_at_589_nm_by_polarisation": {"across c": 3.08, "along c": 2.91}, "birefringence_at_long_wavelengths": 0.091, "birefringence_at_589_nm": 0.173, "abbe_number": null, "onset_of_direct_absorption_at_1_per_μm_eV": 2.04, "onset_above_band_gap_eV": 0.12, "onset_of_direct_absorption_at_10_per_μm_eV": 3.11, "direct_absorption_at_589_nm_per_μm": 1.2, "efficiency_of_an_ideal_solar_cell_0.5_μm_thick_by_direct_absorption_percent": 19.4}, "structure": {"cell": {"a": 3.922, "c": 19.158}, "sites": [["Zn", "3a", 0, 0, 0], ["Ga", "3a", 0, 0, 0.4974], ["As", "3a", 0, 0, 0.8732], ["S", "3a", 0, 0, 0.3748]], "relaxed_in": "r²SCAN", "starting_structure": "a calculated one, made by putting other elements into a structure from the Materials Project or the Crystallography Open Database and relaxing it with the learned potential PET-OMat"}, "ground_state": {"method": "r²SCAN", "program": "dft", "energy_above_hull_meV_per_atom": 40, "magnetic_order": "none"}, "notes_on_the_results": {"notes": ["Every transition is moved up by 0.43 eV, which makes the least direct gap 1.92 eV, as in HSE06. That is also its band gap.", "The transition across r²SCAN's least direct gap, at Γ, is allowed: its Kane energy 2|p|²/m is 6.0 eV, as a mean over polarisations (8.9 across c and 0.00 along c). That is summed over the 2 transitions within about 0.03 eV of the lowest.", "Some polarisation reaches 1 per μm at 1.98 eV, and at 2.47 eV all of them do, a spread of 0.49 eV. By axis, it is first reached at 1.98 eV across c and 2.47 eV along c.", "Up to 9 eV, the mean ε₂, smoothed, has peaks of 14 at 6.1 eV and 10 at 7.2 eV.", "Light of 589 nm lies above the direct gap, so the index there is the real part of a complex one, which we haven't tested and which can change fast with the wavelength. The mean index rises by 0.2401 from 656 to 486 nm, for an Abbe number of 8.4, which doesn't count, since the crystal absorbs at or near those wavelengths.", "Sunlight (AM1.5G) offers 16.4 mA/cm² above the band gap of 1.92 eV, of which a film 500 nm thick on a mirror, with no reflection at its front, absorbs 13.0. With only the radiative loss of a perfect absorber with that gap, a film's efficiency would be 19.4%.", "Spin–orbit coupling, which is left out, narrows the band gap by 0.10 eV, and may move the onsets by as much."]}, "run_times": {"this_property": ["HSE06 single point with band energies (4 atoms, 196 k-points, bands at 1 k-point): 15 s on 16 vCPUs (AMD EPYC).", "r²SCAN single point with independent-particle optics, 2 runs (4 atoms, 196 k-points): 4 s (1 k-point for the optics, 7 empty bands) and 26 s (17 empty bands) on 4 vCPUs (AMD EPYC).", "Together these used 6.0 vCPU-minutes."]}}